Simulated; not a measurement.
{"formula": "Ru2ZnSn", "space_group": "Fm-3m", "property": "band gap", "method": {"name": "HSE06, without phonons or spin–orbit coupling", "program": "dft", "known_error": "In our tests HSE06 closed several narrow gaps, of up to 0.3 eV, and an optical one of 0.75 eV. A zero can also be false where the real crystal has a lower symmetry."}, "caution": "Some of these results are doubtful; see the notes after them.", "structure": {"cell": {"a": 6.202}, "sites": [["Ru", "8c", 0.25, 0.25, 0.25], ["Zn", "4a", 0, 0, 0], ["Sn", "4b", 0.5, 0.5, 0.5]], "relaxed_in": "r²SCAN", "starting_structure": "a calculated one from the Alexandria database"}, "values": {"band_gap_eV": 0.0}, "ground_state": {"method": "r²SCAN", "program": "dft", "energy_above_hull_meV_per_atom": 74, "band_gap_eV": 0.0, "band_gap_with_spin_orbit_eV": 0.0, "magnetic_order": "ferromagnetic", "kind_of_order_is_decided_in_this_method": false}, "notes_on_the_results": {"notes": ["Neither spin has a gap at the Fermi level in HSE06.", "The moments change markedly in HSE06: one on Ru is 0.00 μB, against 0.22 μB in r²SCAN.", "The remaining notes are on the crystal's structure and ground state.", "The magnetic order is undecided, since the lowest states are too close to rank with confidence. DFT often gives a metal weak moments that the real one lacks, so this one's may not be real."]}, "run_times": {"this_property": ["HSE06 single point with band energies (4 atoms, 6×6×6 k-mesh, bands at 4 k-points, spin-polarised): 19 s on 16 vCPUs (Intel Xeon)."]}}